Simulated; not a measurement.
{"formula": "RbLiBeTe2", "space_group": "I-4m2", "property": "refractive index and optical absorption", "method": {"name": "r²SCAN+rVV10 by independent particles, moved to HSE06's gap, without excitons, local fields, phonons or spin–orbit coupling", "program": "dft", "known_error": "In our tests on 54 crystals with direct gaps over 1.2 eV, it missed the refractive index measured below the gap by 3% on average, while Abbe numbers were about a quarter too high, and absorption near the edge was often only half the measured."}, "notes": ["If p, d or f levels of Te form a band edge, spin–orbit coupling mixes them, which can brighten a weak or forbidden transition, though not one that parity forbids, and can shrink the spread between polarisations.", "The onsets share the error of HSE06's gap. In our tests on 150 semiconductors to which it gave 1 to 4 eV, HSE06 missed the measured gap by 0.3 eV on average, and was up to about 1 eV too narrow in ionic ones.", "Coordinates of k are in the reciprocal axes of the conventional cell.", "The remaining notes are on the crystal's structure and ground state.", "The gap in r²SCAN+rVV10 is typically 20 to 30% too narrow, by our tests.", "With spin–orbit coupling a gap in r²SCAN+rVV10 is usually too narrow, so it needn't be nearer the real one than the gap without."], "caution": "Some of these results are doubtful; see the notes after them.", "values": {"refractive_index_at_long_wavelengths": 2.32, "electronic_permittivity": 5.4, "refractive_index_at_589_nm": 2.46, "refractive_index_at_589_nm_by_polarisation": {"across c": 2.48, "along c": 2.42}, "birefringence_at_long_wavelengths": 0.043, "birefringence_at_589_nm": 0.061, "abbe_number": 12, "onset_of_direct_absorption_at_1_per_μm_eV": 3.14, "onset_above_band_gap_eV": 0.26, "onset_of_direct_absorption_at_10_per_μm_eV": 3.6, "direct_absorption_at_589_nm_per_μm": 0, "efficiency_of_an_ideal_solar_cell_0.5_μm_thick_by_direct_absorption_percent": 3.5}, "structure": {"cell": {"a": 4.25, "c": 14.922}, "sites": [["Rb", "2a", 0, 0, 0], ["Li", "2c", 0, 0.5, 0.25], ["Be", "2d", 0, 0.5, 0.75], ["Te", "4e", 0, 0, 0.3502]], "relaxed_in": "r²SCAN+rVV10", "starting_structure": "a calculated one, made by putting other elements into a structure from the Materials Project or the Crystallography Open Database and relaxing it with the learned potential PET-OMat"}, "ground_state": {"method": "r²SCAN+rVV10", "program": "dft", "energy_above_hull_meV_per_atom": 26, "magnetic_order": "none"}, "notes_on_the_results": {"notes": ["Every transition is moved up by 0.35 eV, which makes the least direct gap 2.92 eV, as in HSE06. The band gap in HSE06 is 2.88 eV, and without phonons nothing is absorbed between the two.", "The transition across r²SCAN+rVV10's least direct gap, at the zone-boundary point k = (0, 0, 1), is weak: its Kane energy 2|p|²/m is 0.32 eV, as a mean over polarisations (0.48 across c and 0.00 along c). That is summed over the 2 transitions within about 0.03 eV of the lowest. The first transition at that point whose mean Kane energy is 1 eV or more lies 1.77 eV higher.", "Some polarisation reaches 1 per μm at 3.10 eV, and at 3.45 eV all of them do, a spread of 0.34 eV. By axis, it is first reached at 3.10 eV across c and 3.45 eV along c.", "Up to 10 eV, the mean ε₂, smoothed by 0.1 eV, has peaks of 1.5 at 3.7 eV and 15 at 5.4 eV.", "Sunlight (AM1.5G) offers 2.6 mA/cm² above the band gap of 2.88 eV, of which a film 500 nm thick on a mirror, with no reflection at its front, absorbs 1.5. With only the radiative loss of a perfect absorber with that gap, a film's efficiency would be 3.5%.", "Spin–orbit coupling, which is left out, narrows the least direct gap by 0.29 eV, and may move the onsets by as much. The Abbe number would be lower, with the edge so near to blue light."]}, "run_times": {"this_property": ["HSE06 single point with band energies (5 atoms, 64 k-points, bands at 3 k-points): 23 s on 16 vCPUs (Intel Xeon).", "r²SCAN+rVV10 single point with independent-particle optics (5 atoms, 147 k-points, 48 bands, k·p interpolation between the k-points): 11 s on 4 vCPUs (Intel Xeon 6975P-C).", "r²SCAN+rVV10 single point with independent-particle optics (5 atoms, 147 k-points, 1 k-point for the optics, 12 empty bands): 8 s on 4 vCPUs (Intel Xeon 6975P-C).", "Together these used 7.4 vCPU-minutes."]}}